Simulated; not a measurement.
{"step": "Al(iPr-amd)(CH3)* → Al(CH3)* + iPr-amd*", "abbreviations": {"iPr-amd": "N,N'-diisopropylacetamidinate, C8H17N2"}, "face": "Co(0001)", "about": "Part of a network of reactions for the thermal atomic layer deposition of Co on itself. The slab was cut from the crystal at rev-vdW-DF2's lattice (a = 2.478, c = 4.003 Å), and is 6.0 Å thick, with its lowest 50% of atoms held. It's a magnet in rev-vdW-DF2, with up to 1.7 μB on an atom, and the learned potentials that proposed its structures take no spin. In rev-vdW-DF2's tests of this slab with Cl, CO and an adatom, a finer k-mesh than the energies' moved an energy of adsorption by up to 0.02 eV (1.2%), a wider cell (where the site was the same) by 0.01 eV (0.7%), and more held layers by 0.02 eV (0.9%), where the percentages are of those energies' mean size. r²SCAN+rVV10 makes the clean slab a stronger magnet than rev-vdW-DF2 does (1.80 μB an atom against 1.67), and can stand apart on it: counted from CH₄ and H₂, it puts a C atom 0.67 eV higher, against at most 0.13 on the pure metals without spin.", "method": "Plane-wave PAW DFT in our DFT code. rev-vdW-DF2 made the structures and vibrations, from starts that learned potentials proposed, and r²SCAN+rVV10, optB88-vdW and RPBE are single points on those structures. optB88-vdW is close kin to rev-vdW-DF2, so their agreement shows little, and RPBE has no dispersion, so it binds large fragments too weakly. A star marks what is adsorbed. Each fragment is alone in its cell on a clean face, where a film that grows is crowded and rough. Energies are electronic, with no zero-point energy unless they say so. The slab is Co100, with its lowest 50 atoms held, in a cell of 1.33 nm² by 25 Å, with a dipole correction. Its k-mesh is 2×2 shifted for structures and 2×2 shifted for energies, which are extrapolated from a Gaussian smearing of 0.2 eV. Each energy had a search for lower electronic states. rev-vdW-DF2's also tested for a magnet, and the other methods have spin only where it found one. Wavenumbers are with the slab held still, so by the reduced mass the stretch of a bond to one of its atoms is too low, by up to about half where that atom is much the lighter. Reactants and products are each at their lowest found, and apart, from runs that aren't among those timed here. Atoms count as bonded within 1.22 times the sum of their covalent radii plus 0.1 Å, and hollows of different stacking aren't told apart.", "search": "The learned potential PET-MAD began 32 scans, and refined the lowest, which it also tried at 24 other places. Another learned potential climbed from 32 copies of the lowest tops. DFT tried 4 of the lowest paths, and a lower one may exist. Moves between sites and conformers are taken to be faster than the step. One calculator jumped between all these structures, which is the likely cause of any warning on its trajectory's energy.", "known_errors": ["Against 15 barriers of small molecules on Ru, Rh, Ir and NiAl, derived from measurements (three are those of functionals that match molecular beams, one of them RPBE), the mean absolute error was 0.41 eV (46% of the mean size) in rev-vdW-DF2, 0.50 (55%) in r²SCAN+rVV10, 0.35 (39%) in optB88-vdW and 0.16 (18%) in RPBE. On average rev-vdW-DF2 put the 7 from the gas 0.56 eV (77%) too low, the 5 splittings on the surface 0.29 eV (31%) too low and the 3 recombinations 0.28 eV (22%) too high. In rev-vdW-DF2, 29 differences between them of over 0.2 eV (0.87 on average) were 58% off, and 86% had the right sign. So rev-vdW-DF2 missed our pass mark (0.2 eV and 25%, with differences under 50% off and 85% right in sign). RPBE met it. Trends between faces are barely tested. No measured case had a halogen, a precursor or a large ligand, or was on Mo or a silicide.", "In all 26 whole reactions that were checked against tabulated enthalpies (of metal halides, carbonyls and RuO₄), all four methods put the way from the gaseous precursor to the film too far uphill, by a mean 1.6 to 1.9 eV a molecule (47% to 57% of the mean size). Their spread doesn't show this error, and how it's shared among the steps is unknown.", "A random 162 steps were searched again on PET-MAD alone, about three times as hard and from another seed. In rev-vdW-DF2 its top was over 0.1 eV lower (about 14% of a typical barrier) in 24, and that much higher in 11. Only 10 of the lower ones were converged saddles that lead to the products, and those were at most 0.5 eV lower.", "As a test of the program alone, VASP made r²SCAN+rVV10 single points on the same structures for 1099 steps of smaller fragments without spin. Its barriers differed from our DFT code's by a mean 0.004 eV (0.6% of their mean size), and by at most 0.03."], "outcome": "The top is a saddle that was converged on DFT's forces, with a negative curvature along its mode. DFT relaxations from its two sides gave the structures before and after it. Those could stop at 0.05 eV/Å, so either may be a shelf and no true minimum.", "top_above_the_reactants_eV": {"rev-vdW-DF2": 0.5, "r²SCAN+rVV10": 0.63, "optB88-vdW": 0.57, "RPBE": 0.94, "range": "0.44 eV, 67% of their mean size (0.13 eV without RPBE)"}, "reaction_energy_eV": {"rev-vdW-DF2": 0.19, "r²SCAN+rVV10": 0.1, "optB88-vdW": 0.31, "RPBE": 0.46, "range": "0.36 eV, 136% of their mean size (0.21 eV without RPBE)", "signs": "agree"}, "rates": {"about": "By transition-state theory, at kT/h over the highest in free energy of the top and the two sides, with no tunnelling, diffusion or count of equivalent paths. Where two fragments meet, a constant is per site, and is to be multiplied by both coverages. The adsorbate's atoms vibrate harmonically on a rigid slab, with imaginary modes and those under 50 cm⁻¹ raised to that, which understates the entropy of what is loosely bound.", "°C": [200, 300, 400], "forward": {"rev-vdW-DF2_zero_point_change_to_the_top_eV": -0.03, "rev-vdW-DF2_prefactor_over_the_top_at_300_°C_per_s": "1.5e+12", "log10_rate_constant_per_s": {"rev-vdW-DF2": [7.1, 8.0, 8.7], "r²SCAN+rVV10": [5.8, 6.9, 7.7], "optB88-vdW": [6.4, 7.4, 8.1], "RPBE": [2.5, 4.2, 5.4], "range": [4.6, 3.8, 3.3], "range_without_RPBE": [1.3, 1.1, 1.0]}}, "backward": {"rev-vdW-DF2_zero_point_change_to_the_top_eV": -0.01, "rev-vdW-DF2_prefactor_over_the_top_at_300_°C_per_s": "2.8e+11", "log10_rate_constant_per_s": {"rev-vdW-DF2": [8.2, 8.7, 9.1], "r²SCAN+rVV10": [5.8, 6.8, 7.5], "optB88-vdW": [8.7, 9.2, 9.5], "RPBE": [6.4, 7.2, 7.8], "range": [2.9, 2.4, 2.0], "range_without_RPBE": [2.9, 2.4, 2.0]}}}, "in_rev-vdW-DF2": {"apart": {"Al(iPr-amd)(CH3)*": "Al to 3 Co; N to 1 Co", "Al(CH3)*": "Al to 3 Co", "iPr-amd*": "N to 2 Co; H to 1 Co; N to 1 Co"}, "along_the_path": {"before": {"eV_against_the_top_on_the_structures_mesh": -0.26, "parting_Al1–N11_Å": 2.02, "bonded": "Al to 3 Co; N to 1 Co (×2)"}, "top": {"eV_against_the_top_on_the_structures_mesh": 0.0, "parting_Al1–N11_Å": 2.96, "bonded": "Al to 3 Co; N to 1 Co (×2)"}, "after": {"eV_against_the_top_on_the_structures_mesh": -0.01, "parting_Al1–N11_Å": 3.39, "bonded": "Al to 3 Co; N to 1 Co (×2)"}}, "at_the_top": {"bonds_to_the_slab_Å": {"Al1–Co(s)": [2.38, 2.4, 2.48], "N11–Co(s)": [2.0], "N22–Co(s)": [1.97]}, "own_bonds_Å": {"Al1–C2": 1.96, "C6–C10": 1.52, "C10–N11": 1.36, "N11–C12": 1.49, "C12–C14": 1.52, "C12–C18": 1.53, "C10–N22": 1.33, "N22–C23": 1.49, "C23–C25": 1.53, "C23–C29": 1.53}, "bader_charge_e": 0.5, "bader_charges_e": {"Al1": 1.7, "C2": -0.72, "C6": 0.02, "C10": 0.97, "N11": -1.09, "C12": 0.34, "C14": 0.0, "C18": 0.01, "N22": -1.09, "C23": 0.33, "C25": 0.02, "C29": 0.01}, "work_function_eV": {"clean": 5.22, "with_it": 3.88}, "d_band_centre_of_the_bonded_atoms_when_clean_eV": -1.39, "moment_of_the_cell_μB": {"clean": 165.6, "with_it": 164.14}, "largest_move_of_a_slab_atom_Å": 0.33, "wavenumbers_cm-1": "42i 61 64 73 78 94 112 117 123 126 135 148 158 168 175 188 215 227 243 248 292 323 332 347 390 416 435 469 496 499 580 620 623 640 679 767 804 861 871 890 900 927 928 984 1002 1016 1071 1101 1107 1117 1148 1154 1158 1223 1275 1277 1315 1321 1337 1347 1349 1356 1368 1384 1396 1399 1404 1406 1416 1422 1425 1433 1442 1443 1465 1470 2642 2728 2820 2920 2930 2932 2952 2958 2963 2975 2984 2992 3008 3011 3012 3013 3014 3015 3017 3152", "structure_Å": "Al1 0.00 0.00 1.90; C2 -0.19 -0.18 3.85; H3 0.48 -0.96 4.23; H4 -0.01 0.75 4.39; H5 -1.23 -0.50 4.05; C6 3.45 0.26 4.38; H7 4.08 1.10 4.70; H8 2.49 0.34 4.91; H9 3.93 -0.65 4.72; C10 3.24 0.27 2.88; N11 2.62 1.33 2.31; C12 2.41 2.51 3.19; H13 2.24 2.14 4.22; C14 1.17 3.33 2.88; H15 1.30 3.95 1.96; H16 0.26 2.73 2.77; H17 1.00 4.07 3.68; C18 3.65 3.41 3.22; H19 3.78 3.91 2.23; H20 4.57 2.84 3.41; H21 3.55 4.20 3.97; N22 3.66 -0.75 2.12; C23 4.23 -1.98 2.73; H24 4.41 -2.64 1.84; C25 3.23 -2.81 3.54; H26 2.30 -2.95 2.95; H27 3.65 -3.81 3.72; H28 2.96 -2.37 4.51; C29 5.62 -1.82 3.35; H30 6.25 -1.19 2.71; H31 6.10 -2.81 3.40; H32 5.62 -1.40 4.36; Co(s) -1.39 -0.75 -0.01; Co(s) 1.10 -0.78 -0.06; Co(s) -0.16 1.42 -0.03; Co(s) 2.31 1.40 0.33; Co(s) 3.58 -0.74 0.16"}}, "notes": ["Whatever has over nine atoms other than H is in a wider cell than the rest. Each energy is taken against its own cell's clean slab."], "run_times": ["a search for a fragment's poses with the learned potential PET-MAD (132 atoms): 1,527 s on 16 vCPUs (Intel Xeon).", "a search for a step's saddles with the learned potential PET-MAD (132 atoms): 1,159 s on 16 vCPUs (Intel Xeon).", "rev-vdW-DF2 search for a saddle and its ends in our DFT code, with the learned potential PET-MAD choosing the steps, 2 runs (132 atoms): 9,334 to 10,229 s each on 16 vCPUs (Intel Xeon).", "rev-vdW-DF2 relaxation of a slab in our DFT code (100 atoms): 225 s on 16 vCPUs (AMD EPYC).", "rev-vdW-DF2 single point on a slab in our DFT code, with a search for lower electronic states, 3 runs (100 to 132 atoms): 392 to 685 s each on 16 vCPUs (AMD EPYC, Intel Xeon).", "r²SCAN+rVV10 single point on a slab in our DFT code, with a search for lower electronic states, 2 runs (100 to 132 atoms): 798 to 836 s each on 16 vCPUs (AMD EPYC, Intel Xeon).", "optB88-vdW single point on a slab in our DFT code, with a search for lower electronic states, 2 runs (100 to 132 atoms): 289 to 574 s each on 16 vCPUs (AMD EPYC).", "RPBE single point on a slab in our DFT code, with a search for lower electronic states, 2 runs (100 to 132 atoms): 297 to 334 s each on 16 vCPUs (AMD EPYC).", "searches for saddles and their ends with a learned potential, and not DFT (132 atoms): 32 s on one shared H100.", "rev-vdW-DF2 force constants of an adsorbate by finite differences in our DFT code, 6 runs (132 atoms): 1,544 to 5,946 s each on 16 vCPUs (AMD EPYC, Intel Xeon)."]}